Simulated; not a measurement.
{"formula": "AgCo5Se8", "space_group": "Cm", "property": "altermagnetism and spin splitting", "method": {"name": "r²SCAN", "program": "dft", "known_error": "Its classing of a given order agreed with a second analysis for all 137 antiferromagnets in our tests, so it is as sure as the calculated order and structure."}, "notes": ["These values belong to the calculated collinear order, which may well not be the real one, and another order would have others.", "The remaining notes are on the crystal's structure and ground state.", "Without a U, r²SCAN can turn an insulating sulfide or selenide with moments into a metal, as r²SCAN did GaV₄S₈ in our tests, though most such metals had no gap in HSE06 either.", "r²SCAN can give a metal moments that are too large, or that the real one lacks, and can choose the wrong order."], "caution": "The crystal's structure or ground state is in some doubt; see the notes after the results.", "structure": {"cell": {"a": 18.544, "b": 3.509, "c": 8.214, "beta": 107.22}, "sites": [["Ag", "2a", 0, -0.5, 0], ["Co", "2a", 0.1273, 0, 0.4908], ["Co", "2a", 0.1777, 0, 0.8252], ["Co", "2a", 0.4744, 0, 0.5234], ["Co", "2a", 0.7742, 0, 0.1917], ["Co", "2a", 0.8159, 0, 0.5496], ["Se", "2a", 0.0423, 0, 0.698], ["Se", "2a", 0.2376, 0, 0.366], ["Se", "2a", 0.2994, 0, 0.0273], ["Se", "2a", 0.391, 0, 0.7021], ["Se", "2a", 0.55, 0, 0.3363], ["Se", "2a", 0.6539, 0, 0.9981], ["Se", "2a", 0.712, 0, 0.6695], ["Se", "2a", 0.8978, 0, 0.3833]], "relaxed_in": "r²SCAN", "starting_structure": "a calculated one from the Alexandria database"}, "values": {"is_altermagnet": false, "largest_spin_moment_within_a_sphere_μB": 1.64}, "ground_state": {"method": "r²SCAN", "program": "dft", "energy_above_hull_meV_per_atom": 60, "magnetic_order": "antiferromagnetic", "kind_of_order_is_decided_in_this_method": false}, "notes_on_the_results": {"notes": ["In the calculated order, spins are opposed in all of the Co1–Co1 pairs at 3.51 Å. An element's sites are numbered as they come in the structure. The real crystal's pattern can be another.", "It isn't an altermagnet, since a translation takes one spin's atoms to the other's, which makes the two spins' bands the same at every k-point. None of the orders that were searched is one.", "The remaining notes are on the crystal's structure and ground state.", "The crystal's relaxation moved far from the starting structure.", "The magnetic order is undecided, since a start with parallel spins from this structure ends lower.", "Relaxed from the crystal's structure, a start with parallel spins ends as low or lower, so the magnetic order is in doubt."]}}